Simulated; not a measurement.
{"formula": "Zr2FeSi", "space_group": "Amm2", "property": "relaxed structure and formation energy", "method": {"name": "r²SCAN", "program": "dft", "known_error": "On magnetic metals in our tests, it missed measured formation enthalpies by 0.08 eV per atom and volumes by 2% on average. Its competing phases and elements may have used any of our builds. Put on one zero, their energies agreed within 0.13 meV per atom in nine of ten, but about one magnetic run in fifty ended in another state."}, "notes": ["A learned potential took the relaxation's first steps, and DFT finished it. No distortion of lower symmetry was looked for, except any that an order of spins or orbitals brings, so the crystal may be unstable against one.", "The hull is built from a list of measured and predicted phases of these elements, in the same method. Most of those were relaxed by a learned potential and then loosely by DFT, which in a few left the potential's cell as it was.", "In our tests the cohesive energies of 22 transition metals missed by 0.4 eV per atom on average, and a compound carries its elements' errors in proportion.", "The states at the Fermi level are averaged over about 0.1 eV.", "A label such as Zr1 counts that element's sites, in the structure's order.", "The formation energy is relative to ω-Zr (lower in r²SCAN than its usual form), ferromagnetic bcc Fe and diamond Si.", "Our list of phases has no other structure of this formula, so none was compared.", "r²SCAN puts the magnetic metals Cr, Fe and Co too low in energy beside many of their compounds, so one that has been made can seem unstable, most of all where that element is among its competing phases. In our tests, the formation energies of CoSb, Co₂P, Zr₂Co, HfCo₂, FeGe, FeSi and Cr₃Si lay about 0.1 to 0.2 eV per atom above measured ones, but those of Pt's alloys with Cr or Fe (CrPt₃, FePt, FePt₃ and Fe₃Pt) lay about as far below.", "r²SCAN can give a metal moments that are too large, or that the real one lacks, and can choose the wrong order."], "structure": {"cell": {"a": 3.904, "b": 3.608, "c": 10.096}, "sites": [["Zr", "2a", 0, 0, 0], ["Zr", "2b", 0.5, 0, 0.2872], ["Fe", "2a", 0, 0, 0.7276], ["Si", "2b", 0.5, 0, 0.5745]], "relaxed_in": "r²SCAN", "before_relaxation": {"source": "a calculated one from the Alexandria database", "space_group": "Amm2", "cell": {"a": 3.799, "b": 3.647, "c": 10.021}, "sites": [["Zr", "2a", 0, 0, 0], ["Zr", "2b", 0.5, 0, 0.2865], ["Fe", "2a", 0, 0, 0.7277], ["Si", "2b", 0.5, 0, 0.5739]]}}, "values": {"formation_energy_eV_per_atom": -0.519, "energy_above_hull_meV_per_atom": 136, "cohesive_energy_eV_per_atom": 5.7, "band_gap_eV": 0.0, "states_at_fermi_level_per_eV_per_atom": 0.56, "unenhanced_sommerfeld_coefficient_mJ_per_K2_per_mol_of_atoms": 1.31, "density_g_per_cm3": 6.22, "volume_Å3_per_atom": 17.78, "magnetic_order": "antiferromagnetic", "kind_of_order_is_decided_in_this_method": true, "net_moment_μB_per_formula_unit": 0.0, "dimensions_of_bonding": 3, "is_polar": true, "nearest_neighbours_Å": {"Fe–Si": 2.49, "Zr–Fe": 2.72}, "neighbours": {"Zr1": "3 Fe (1 at 2.75 and 2 at 2.92 Å), 4 Si at 2.76 Å and 8 Zr (4 at 3.42, 2 at 3.50 and 2 at 3.61 Å)", "Zr2": "4 Fe at 2.72 Å, 3 Si (2 at 2.80 and 1 at 2.90 Å) and 8 Zr (4 at 3.42, 2 at 3.50 and 2 at 3.61 Å)", "Fe": "2 Si at 2.49 Å and 7 Zr (4 at 2.72, 1 at 2.75 and 2 at 2.92 Å)", "Si": "2 Fe at 2.49 Å (103° apart) and 7 Zr (4 at 2.76, 2 at 2.80 and 1 at 2.90 Å)"}, "shortest_distances_of_other_pairs_Å": {"Fe–Fe": 3.61, "Si–Si": 3.61}, "lowest_mixture_of_other_formulas": [{"formula": "Zr3Si2", "space_group": "P4/mbm", "share_of_atoms": 0.625, "formation_energy_eV_per_atom": -0.928, "structure_is_from": "the Materials Project"}, {"formula": "ZrFe2", "space_group": "Fd-3m", "share_of_atoms": 0.375, "formation_energy_eV_per_atom": -0.199, "structure_is_from": "the Materials Project"}], "energy_above_that_mixture_meV_per_atom": 136}, "run_times": {"relaxation_and_ground_state": ["The learned potential PET-OMat, first guess at the structure, which DFT may not use (4 atoms): 9 s on 4 vCPUs (Intel Xeon).", "r²SCAN single point, 10 runs: from 10 s (4 atoms, 648 k-points, light settings) to 34 s (8 atoms, 288 k-points, spin-polarised, light settings) on 4 vCPUs (Intel Xeon), summing to 3.8 min.", "r²SCAN single point, 7 runs (spin-polarised): from 11 s (8 atoms, 600 k-points) to 25 s (8 atoms, 288 k-points, light settings) on 16 vCPUs, summing to 2.1 min.", "r²SCAN relaxation, 3 runs (spin-polarised): from 13 s (8 atoms, 288 k-points, 6 steps) to 28 s (4 atoms, 2,940 k-points, 6 steps) on 16 vCPUs, summing to 56 s.", "r²SCAN single point, 3 runs (4 atoms, spin-polarised, light settings): from 53 s (648 k-points) to 57 s (560 k-points) on 4 vCPUs (Intel Xeon), summing to 2.8 min.", "r²SCAN single point with band energies (8 atoms, 600 k-points, bands at 286 k-points, spin-polarised): 84 s on 16 vCPUs (Intel Xeon).", "Together these used 98 vCPU-minutes."]}}